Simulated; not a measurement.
{"formula": "NaAgMgF4", "space_group": "Imma", "property": "electric field gradients and quadrupole couplings", "method": {"name": "r²SCAN", "program": "dft", "known_error": "In our tests on 74 crystals, 83 quadrupole couplings of various elements lay typically 10% from the measured ones, and within 25% four times in five, though small ones can be far off."}, "notes": ["The gradients are for atoms at rest. Vzz is the tensor's principal value of largest size. A coupling is the size of eQVzz/h, for the isotope's tabulated quadrupole moment Q (Stone, IAEA, INDC(NDS)-0833, 2021). A site's number counts its element's sites in the structure's order.", "The remaining notes are on the crystal's structure and ground state.", "r²SCAN puts Cu's and Ag's filled d levels too high, so such a compound's gap is typically 1 to 2 eV too narrow, and can close."], "caution": "Some of these results are doubtful; see the notes after them.", "values": {"sites": {"Na": {"Vzz_1e21_V_per_m2": 1.35, "asymmetry": 0.93, "Vzz_axis": "at 77° to its shortest bond (to F)", "isotope": "23Na", "quadrupole_coupling_size_MHz": 3.41, "highest_NQR_line_MHz": 1.93}, "Ag": {"Vzz_1e21_V_per_m2": 3.9, "asymmetry": 0.53}, "Mg": {"Vzz_1e21_V_per_m2": -1.35, "asymmetry": 0.82, "isotope": "25Mg", "quadrupole_coupling_size_MHz": 6.5, "highest_NQR_line_MHz": 1.77}, "F1": {"Vzz_1e21_V_per_m2": -3.81, "asymmetry": 0.56}, "F2": {"Vzz_1e21_V_per_m2": 4.36, "asymmetry": 0.12}}}, "structure": {"cell": {"a": 6.159, "b": 6.611, "c": 9.471}, "sites": [["Na", "4a", 0, 0, 0], ["Ag", "4e", 0, 0.25, 0.6302], ["Mg", "4c", 0.25, 0.25, 0.25], ["F", "8h", 0, 0.0514, 0.2433], ["F", "8i", 0.2381, 0.25, 0.0439]], "relaxed_in": "r²SCAN", "starting_structure": "a calculated one from the Alexandria database"}, "ground_state": {"method": "r²SCAN", "program": "dft", "energy_above_hull_meV_per_atom": 63, "magnetic_order": "none"}, "notes_on_the_results": {"notes": ["Where the asymmetry is near 1, Vzz's sign and axis say little."]}, "run_times": {"this_property": ["r²SCAN single point with electric field gradients (14 atoms, 192 k-points): 15 s on 4 vCPUs (Intel Xeon)."]}}